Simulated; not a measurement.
{"series": "Added F atoms in amorphous In–Ga–Zn oxide (In:Ga:Zn = 5:1:6)", "what_changes": "the site", "about": "These values are gathered from the members' own records, and the series may have further members that aren't given here. A pair of members is compared in the methods that have both. The methods disagree on it if two put it in opposite orders, each by more than any stated margin, and it's otherwise too close to tell if one is within that margin. Signs are counted likewise. A percentage is null where the mean size is within the margin. Agreement between methods doesn't show that they're right.", "quantities": [{"quantity": "the formation energy at charge −1, in eV", "methods_and_checks": ["Plane-wave PAW DFT in our DFT code, in periodic amorphous cells of about 72 metal atoms that a learned potential quenched and r²SCAN relaxed. r²SCAN found the structures, and the hybrids are single points there. DD-PBE0 has 1/ε∞ of exact exchange, and HISS is a double range-separated hybrid. Each site is an O that was chosen at random, apart from its cell's others. \"HSE06, relaxed\" is no single point, but has each structure converged again in HSE06. At each charge DFT relaxed starting structures about the site. Where a first round of those gave a form of the wanted sort, with an even number of electrons, a learned potential proposed more. The lowest form of that sort was taken, which needn't be the lowest in the cell. Where hops were searched, it then settled, step by step, into any lower minimum that it reaches with its charge kept, either over less than 0.2 eV or, if that minimum is no hop away, by a way no higher than its lowest hop. The film wasn't annealed about it. Only the ion F⁻ was searched, between the film's atoms or in the place of an O that it pushes out. The first starts lay within about 3.5 Å of the chosen O, and were followed wherever they relaxed to. A formation energy has the Fermi level at the same method's conduction edge, counts F from ½F₂ at rest, and has Kumagai and Oba's correction for a charge's images. A site that has no such form, as one that traps nothing, has no value. At 30 sites of ten such defects in three compositions, r²SCAN's search was repeated with up to twice the starts and other random shakes. Of their 55 forms, 51 kept their energy within 0.05 eV. The other four differed by 0.3 to 0.5 eV (20 to 35% of r²SCAN's mean gap), two each way, so a search can miss a lower form. In cells four times as large, relaxed again in r²SCAN at the lower cutoff and with no new search, 55 formation energies moved by 0.13 eV, and 39 levels by 0.12 (root mean squares; both about 9% of that gap). Those of charged added O, of two holes and of two trapped electrons moved by up to 0.5. At the same structures, 16 r²SCAN levels differed in VASP by 0.04 eV, and 47 formation energies by 0.08 (root mean squares; 3 and 6% of that gap). No energy or level of this defect in an amorphous film was compared with a measurement, so those and their trends with composition are unchecked. In crystals, the enthalpies of making ZnF₂ and GaF₃ from their metals' oxides and F₂, with O₂ given off, were compared with measured ones, at 298 K and with r²SCAN's harmonic modes. HSE06's were 2.5% off (0.05 eV for each F; a root mean square), within our bar of 0.2 eV, r²SCAN's and DD-PBE0's 3%, and HISS's 6%. HSE06's gap of amorphous InGaZnO₄ is 21% under measured ones, and DD-PBE0's and HISS's are 8 to 9% over."], "members": [{"member": "cell 1, site 137", "note": "Its own metals are InGaZn.", "r²SCAN": -2.29, "HSE06": -2.2, "DD-PBE0": -2.55, "HISS": -2.84, "HSE06, relaxed": -2.24}, {"member": "cell 1, site 149", "note": "Its own metals are InZn.", "r²SCAN": -2.82, "HSE06": -2.79, "DD-PBE0": -3.14, "HISS": -3.51, "HSE06, relaxed": -2.81}, {"member": "cell 2, site 109", "note": "Its own metals are In2Zn.", "r²SCAN": -2.86, "HSE06": -2.83, "DD-PBE0": -3.19, "HISS": -3.61, "HSE06, relaxed": -2.86}, {"member": "cell 2, site 145", "note": "Its own metals are Zn3.", "r²SCAN": -3.27, "HSE06": -3.15, "DD-PBE0": -3.49, "HISS": -3.68, "HSE06, relaxed": -3.18}, {"member": "cell 3, site 73", "note": "Its own metals are Zn2."}, {"member": "cell 3, site 97", "note": "Its own metals are Zn2. A form of it settled lower while its hops were searched.", "r²SCAN": -3.07, "HSE06": -2.84, "DD-PBE0": -3.18, "HISS": -3.29, "HSE06, relaxed": -2.86}, {"member": "cell 4, site 151", "note": "Its own metals are InGaZn.", "r²SCAN": -3.16, "DD-PBE0": -3.45, "HISS": -3.72, "HSE06, relaxed": -3.13}, {"member": "cell 4, site 81", "note": "Its own metals are InGaZn. A form of it settled lower while its hops were searched.", "r²SCAN": -3.16, "DD-PBE0": -3.45, "HISS": -3.72, "HSE06, relaxed": -3.13}, {"member": "cell 5, site 148", "note": "Its own metals are InZn. A form of it settled lower while its hops were searched.", "r²SCAN": -2.96, "HSE06": -2.94, "DD-PBE0": -3.29, "HISS": -3.62, "HSE06, relaxed": -2.97}, {"member": "cell 5, site 76", "note": "Its own metals are InZn2.", "r²SCAN": -3.3, "HSE06": -3.41, "DD-PBE0": -3.76, "HISS": -4.28, "HSE06, relaxed": -3.44}, {"member": "cell 6, site 120", "note": "Its own metals are InZn.", "r²SCAN": -2.97, "HSE06": -2.99, "DD-PBE0": -3.34, "HISS": -3.73, "HSE06, relaxed": -3.01}, {"member": "cell 6, site 130", "note": "Its own metals are Zn2.", "r²SCAN": -2.86, "HSE06": -2.79, "DD-PBE0": -3.14, "HISS": -3.37, "HSE06, relaxed": -2.82}, {"member": "cell 7, site 101", "note": "Its own metals are InGaZn.", "r²SCAN": -2.93, "HSE06": -2.83, "DD-PBE0": -3.18, "HSE06, relaxed": -2.87}, {"member": "cell 7, site 121", "note": "Its own metals are InZn2. A form of it settled lower while its hops were searched.", "r²SCAN": -3.17, "HSE06": -3.17, "DD-PBE0": -3.52, "HISS": -3.93, "HSE06, relaxed": -3.19}]}, {"quantity": "the barrier of the lowest hop found at charge −1 (F moves to another place), in eV", "methods_and_checks": ["Plane-wave PAW DFT in our DFT code, in periodic amorphous cells of about 72 metal atoms that a learned potential quenched and r²SCAN relaxed. r²SCAN found the structures, and the hybrids are single points there. DD-PBE0 has 1/ε∞ of exact exchange, and HISS is a double range-separated hybrid. Each site is an O that was chosen at random, apart from its cell's others. \"HSE06, relaxed\" is no single point, but has each structure converged again in HSE06. At each charge DFT relaxed starting structures about the site. Where a first round of those gave a form of the wanted sort, with an even number of electrons, a learned potential proposed more. The lowest form of that sort was taken, which needn't be the lowest in the cell. Where hops were searched, it then settled, step by step, into any lower minimum that it reaches with its charge kept, either over less than 0.2 eV or, if that minimum is no hop away, by a way no higher than its lowest hop. The film wasn't annealed about it. Only the ion F⁻ was searched, between the film's atoms or in the place of an O that it pushes out. The first starts lay within about 3.5 Å of the chosen O, and were followed wherever they relaxed to. A hop moves the defect by over 1.5 Å, or changes which anions are bonded to each other. It keeps its charge all the way, and in r²SCAN has a barrier back of at least 0.15 eV. Ways on which the charge leaves for a band weren't aimed at, and don't count. A move of under 2.5 Å counts only if the ion both loses a metal and gains one. Changing places with an O was hardly searched. A hop may only cross the void that it's in, and leaving that can take several times as much, so the lowest doesn't show how mobile it is. A hop's barrier is r²SCAN's highest saddle over the start, with no zero-point energy or correction for images. Where it has several, those within 0.1 eV of that one were tested too, and some lower ones, as where its prefactor is large. Its rate adds the waiting time over any of them that lengthens the wait by a quarter or more in some method. An untested one may still be the slowest. A rate is along that one way, and counts no time in any minimum but the start. A hop's end may fall further. A single hop may be undone, so these aren't the activation energies of diffusion. A hop is a site's lowest of its sort in r²SCAN, even where the defect would sooner ionise. A site has no value where none of that sort was converged, and may have none where its search suggests a lower one, so those that have one needn't be typical. Nor has it one in a method in which the hop is shallow, with a filled level at its start or a counted saddle over the conduction edge or within 0.3 eV of it. Of a site's hops that end with the same sort of bonds among anions, only the lowest counts, and none does where a lower way was left unjoined. At 14 sites of seven such defects in two compositions, r²SCAN's search was repeated with about twice the starts and paths. Two, of F and Cl in an O's place, found lower starts and hadn't ended. Of the others' 14 lowest barriers, eight stayed within 0.05 eV, and six fell, by 3 to 23%, so a lower hop is often missed. Converged again in cells four times as large, in r²SCAN at the lower cutoff, 13 barriers moved by 0.06 eV (root mean square; 4% of their mean), and one of them by about 20%. Another, which moves 26 atoms, didn't converge there. At the same structures, 94 r²SCAN barriers, none of them O₂'s, differed in VASP by 0.05 eV (root mean square; 4% of their mean), and the oxide ion's by 9%. Against the RPA at the same structures, 131 barriers of F, Cl, N₂ and the oxide ion differed by 8% in r²SCAN, 4% in HSE06, 5% in DD-PBE0 and 14% in HISS (root mean squares, over their mean of 1.3 eV). These defects' prefactors weren't tested, and nor was the harmonic approximation. We know of no measured barrier or rate that is surely this defect's, so these values are unchecked."], "members": [{"member": "cell 1, site 137", "note": "Its own metals are GaZn2.", "r²SCAN": 0.23, "HSE06": 0.24, "DD-PBE0": 0.25, "HISS": 0.37, "HSE06, relaxed": 0.24}, {"member": "cell 1, site 149", "note": "Its own metals are InZn.", "r²SCAN": 0.36, "HSE06": 0.39, "DD-PBE0": 0.39, "HISS": 0.46, "HSE06, relaxed": 0.39}, {"member": "cell 2, site 109", "note": "Its own metals are In2Zn.", "r²SCAN": 0.6, "HSE06": 0.72, "DD-PBE0": 0.73, "HISS": 0.93, "HSE06, relaxed": 0.72}, {"member": "cell 2, site 145", "note": "Its own metals are Zn3.", "r²SCAN": 0.81, "HSE06": 0.79, "DD-PBE0": 0.78, "HISS": 0.7, "HSE06, relaxed": 0.79}, {"member": "cell 3, site 73", "note": "Its own metals are Zn2.", "r²SCAN": 0.73, "HSE06": 0.77, "DD-PBE0": 0.77, "HISS": 0.77}, {"member": "cell 3, site 97", "note": "Its own metals are Zn2.", "r²SCAN": 0.46, "HSE06": 0.43, "DD-PBE0": 0.43, "HISS": 0.43, "HSE06, relaxed": 0.43}, {"member": "cell 4, site 151", "note": "Its own metals are InGaZn.", "r²SCAN": 0.82, "HSE06": 0.78, "DD-PBE0": 0.77, "HISS": 0.68, "HSE06, relaxed": 0.78}, {"member": "cell 4, site 81", "note": "Its own metals are InGaZn. It starts from a lower form than the first search's, into which it settled.", "r²SCAN": 0.82, "HSE06": 0.77, "DD-PBE0": 0.77, "HISS": 0.67, "HSE06, relaxed": 0.78}, {"member": "cell 5, site 148", "note": "Its own metals are InZn. It starts from a lower form than the first search's, into which it settled.", "r²SCAN": 1.02, "HSE06": 1.05, "DD-PBE0": 1.06, "HISS": 1.14, "HSE06, relaxed": 1.06}, {"member": "cell 5, site 76", "note": "Its own metals are InZn2.", "r²SCAN": 0.87, "HSE06": 1.08, "DD-PBE0": 1.09, "HISS": 1.34, "HSE06, relaxed": 1.08}, {"member": "cell 6, site 120", "note": "Its own metals are InZn.", "r²SCAN": 1.4, "HSE06": 1.35, "DD-PBE0": 1.36, "HISS": 1.39, "HSE06, relaxed": 1.35}, {"member": "cell 6, site 130", "note": "Its own metals are Zn2.", "r²SCAN": 1.62, "HSE06": 1.61, "DD-PBE0": 1.62, "HISS": 1.69, "HSE06, relaxed": 1.61}, {"member": "cell 7, site 101", "note": "Its own metals are InGaZn.", "r²SCAN": 0.76, "HSE06": 0.74, "DD-PBE0": 0.75, "HISS": 0.82, "HSE06, relaxed": 0.74}, {"member": "cell 7, site 121", "note": "Its own metals are InZn2.", "r²SCAN": 1.84, "HSE06": 1.83, "DD-PBE0": 1.84, "HISS": 1.93, "HSE06, relaxed": 1.82}], "agreement": {"margin": 0.05, "all methods": {"on_each_member's_sign": {"agree": 14, "disagree": 0}, "on_each_pair's_order": {"agree": 71, "disagree": 11, "too_close_to_tell": 9}}, "HSE06 against r²SCAN": {"on_each_member's_sign": {"agree": 14, "disagree": 0}, "on_each_pair's_order": {"agree": 74, "disagree": 0, "too_close_to_tell": 17}, "mean_difference": 0.015, "mean_absolute_difference_as_percent_of_the_mean_size": 5.4, "mean_absolute_difference_in_changes_between_members_as_percent_of_their_mean_size": 14.3}, "DD-PBE0 against r²SCAN": {"on_each_member's_sign": {"agree": 14, "disagree": 0}, "on_each_pair's_order": {"agree": 72, "disagree": 0, "too_close_to_tell": 19}, "mean_difference": 0.0193, "mean_absolute_difference_as_percent_of_the_mean_size": 5.6, "mean_absolute_difference_in_changes_between_members_as_percent_of_their_mean_size": 15.1}, "HISS against r²SCAN": {"on_each_member's_sign": {"agree": 14, "disagree": 0}, "on_each_pair's_order": {"agree": 71, "disagree": 11, "too_close_to_tell": 9}, "mean_difference": 0.07, "mean_absolute_difference_as_percent_of_the_mean_size": 15.1, "mean_absolute_difference_in_changes_between_members_as_percent_of_their_mean_size": 36.6}, "HSE06, relaxed against r²SCAN": {"on_each_member's_sign": {"agree": 13, "disagree": 0}, "on_each_pair's_order": {"agree": 67, "disagree": 0, "too_close_to_tell": 11}, "mean_difference": 0.0138, "mean_absolute_difference_as_percent_of_the_mean_size": 5.5, "mean_absolute_difference_in_changes_between_members_as_percent_of_their_mean_size": 13.8}}}]}